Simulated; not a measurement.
{"formula": "CsNaH2", "space_group": "P4/nmm", "property": "electric field gradients and quadrupole couplings", "method": {"name": "r²SCAN", "program": "dft", "known_error": "In our tests on 74 crystals, 83 quadrupole couplings of various elements lay typically 10% from the measured ones, and within 25% four times in five, though small ones can be far off."}, "notes": ["The gradients are for atoms at rest. Vzz is the tensor's principal value of largest size. A coupling is the size of eQVzz/h, for the isotope's tabulated quadrupole moment Q (Stone, IAEA, INDC(NDS)-0833, 2021). A site's number counts its element's sites in the structure's order.", "Our tests had no ²H.", "The remaining notes are on the crystal's structure and ground state.", "The gap in r²SCAN is typically 20 to 30% too narrow, by our tests."], "structure": {"origin_choice": 2, "cell": {"a": 4.501, "c": 8.905}, "sites": [["Cs", "2c", 0.25, 0.25, 0.3181], ["Na", "2c", 0.25, 0.25, 0.9196], ["H", "2a", 0.75, 0.25, 0], ["H", "2c", 0.25, 0.25, 0.6669]], "relaxed_in": "r²SCAN", "starting_structure": "a calculated one, made by putting other elements into a structure from the Materials Project or the Crystallography Open Database and relaxing it with the learned potential PET-OMat"}, "values": {"sites": {"Cs": {"Vzz_1e21_V_per_m2": 3.55, "asymmetry": 0.0, "isotope": "133Cs", "quadrupole_coupling_size_MHz": 0.295, "highest_NQR_line_MHz": 0.063}, "Na": {"Vzz_1e21_V_per_m2": 0.31, "asymmetry": 0.0, "Vzz_axis": "along c (towards a neighbouring H)", "isotope": "23Na", "quadrupole_coupling_size_MHz": 0.769, "highest_NQR_line_MHz": 0.384}, "H1": {"Vzz_1e21_V_per_m2": -0.11, "asymmetry": 0.0, "isotope": "2H", "quadrupole_coupling_size_MHz": 0.0076, "highest_NQR_line_MHz": 0.0057}, "H2": {"Vzz_1e21_V_per_m2": 0.098, "asymmetry": 0.0, "isotope": "2H", "quadrupole_coupling_size_MHz": 0.0067, "highest_NQR_line_MHz": 0.0051}}}, "ground_state": {"method": "r²SCAN", "program": "dft", "energy_above_hull_meV_per_atom": 2, "magnetic_order": "none"}, "run_times": {"this_property": ["r²SCAN single point with electric field gradients (8 atoms, 192 k-points): 7 s on 4 vCPUs (Intel Xeon)."]}}